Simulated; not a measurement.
{"formula": "Rb2BaPbBr6", "space_group": "P2_1/c", "property": "relaxed structure and formation energy", "method": {"name": "r²SCAN+rVV10", "program": "dft"}, "notes": ["A learned potential took the relaxation's first steps, and DFT finished it. No distortion of lower symmetry was looked for, except any that an order of spins or orbitals brings, so the crystal may be unstable against one.", "The values with spin–orbit coupling rest on a further run, with no atom moved. All the others leave it out. In our tests on four compounds of Pb, formation energies lay 0.12 eV per atom below measured enthalpies on average without the coupling, and 0.03 below with it.", "The hull is built from a list of measured and predicted phases of these elements, in the same method. Most of those were relaxed by a learned potential and then loosely by DFT, which in a few left the potential's cell as it was.", "Without spin–orbit coupling, which lowers free atoms of Tl, Pb, Bi and Po, the cohesive energy is too high.", "A label such as Br1 counts that element's sites, in the structure's order.", "The formation energy is relative to bcc Rb, bcc Ba, fcc Pb and solid Br₂.", "Our list of phases has no other structure of this formula, so none was compared.", "Without spin–orbit coupling, the gap in r²SCAN+rVV10 of a halide of Tl or Pb is typically about 10% too narrow.", "With spin–orbit coupling a gap in r²SCAN+rVV10 is usually too narrow, so it needn't be nearer the real one than the gap without."], "values": {"formation_energy_eV_per_atom": -1.847, "energy_above_hull_meV_per_atom": 48, "cohesive_energy_eV_per_atom": 3.43, "band_gap_eV": 4.23, "gap_is_direct": false, "least_direct_gap_eV": 4.29, "density_g_per_cm3": 4.25, "volume_Å3_per_atom": 38.92, "magnetic_order": "none", "formation_energy_with_spin_orbit_eV_per_atom": -1.816, "band_gap_with_spin_orbit_eV": 3.43, "least_direct_gap_with_spin_orbit_eV": 3.46, "dimensions_of_bonding": 3, "is_polar": false, "nearest_neighbours_Å": {"Pb–Br": 3.01, "Ba–Br": 3.17, "Rb–Br": 3.39}, "neighbours": {"Rb": "8 Br at 3.39 to 4.14 Å [1 more Br at 4.80 Å]", "Ba": "6 Br (2 at 3.17, 2 at 3.18 and 2 at 3.19 Å) [BaBr₆ octahedron]", "Pb": "6 Br (4 at 3.01 and 2 at 3.03 Å) [PbBr₆ octahedron]", "Br1": "1 Pb at 3.01 Å, 1 Ba at 3.17 Å and 2 Rb at 3.39 and 3.40 Å", "Br2": "1 Pb at 3.01 Å, 1 Ba at 3.18 Å and 3 Rb (1 at 3.41, 1 at 3.63 and 1 at 4.14 Å)", "Br3": "1 Pb at 3.03 Å, 1 Ba at 3.19 Å and 3 Rb (1 at 3.43, 1 at 3.63 and 1 at 4.02 Å)"}, "lowest_mixture_of_other_formulas": [{"formula": "Rb4PbBr6", "space_group": "R-3c", "share_of_atoms": 0.471, "formation_energy_eV_per_atom": -1.75, "structure_is_from": "the Materials Project"}, {"formula": "BaBr2", "space_group": "Pnma", "share_of_atoms": 0.3, "formation_energy_eV_per_atom": -2.556, "structure_is_from": "the Materials Project"}, {"formula": "RbPb2Br5", "space_group": "I4/mcm", "share_of_atoms": 0.229, "formation_energy_eV_per_atom": -1.324, "structure_is_from": "the Materials Project"}], "energy_above_that_mixture_meV_per_atom": 48}, "structure": {"cell": {"a": 7.821, "b": 8.625, "c": 13.83, "beta": 123.45}, "sites": [["Rb", "4e", 0.2902, 0.0924, 0.7527], ["Ba", "2a", 0, 0, 0], ["Pb", "2d", 0.5, 0, 0.5], ["Br", "4e", 0.1272, 0.0445, 0.259], ["Br", "4e", 0.2475, 0.6829, 0.0636], ["Br", "4e", 0.3951, 0.1958, 0.0644]], "relaxed_in": "r²SCAN+rVV10", "before_relaxation": {"source": "a calculated one from the Alexandria database", "space_group": "P2_1/c", "cell": {"a": 8.207, "b": 8.673, "c": 14.305, "beta": 124.29}, "sites": [["Rb", "4e", 0.2798, 0.0758, 0.7515], ["Ba", "2a", 0, 0, 0], ["Pb", "2d", 0.5, 0, 0.5], ["Br", "4e", 0.1354, 0.0457, 0.2586], ["Br", "4e", 0.2638, 0.6926, 0.0628], ["Br", "4e", 0.3788, 0.2052, 0.0649]]}}, "notes_on_the_results": {"notes": ["Through its 6 Br, Ba shares corners with 6 Pb. Through its 6 Br, Pb shares corners with 6 Ba. That count leaves out Rb.", "No moments survive from a start with parallel spins.", "The band gap is indirect, from the zone-boundary point k = (0, 0.5, 0.5) to the zone-boundary point k = (0.5, 0, 0). The least direct gap lies at the zone-boundary point k = (0.5, 0, 0). Here k is in the reciprocal axes of the conventional cell."], "on_the_method": {"known_error": "On compounds with a large volume per atom in our tests, it missed measured formation enthalpies by 0.06 eV per atom and volumes by 1.7% on average. Its competing phases and elements may have used any of our builds. Put on one zero, their energies agreed within 0.13 meV per atom in nine of ten, but about one magnetic run in fifty ended in another state."}}, "run_times": {"relaxation_and_ground_state": ["The learned potential PET-MAD, first guess at the structure, which DFT may not use (20 atoms): 17 s on 4 vCPUs (Intel Xeon).", "r²SCAN+rVV10 single point (20 atoms, 12 k-points, spin-polarised): 10 s on 16 vCPUs (Intel Xeon).", "r²SCAN+rVV10 single point (20 atoms, 8 k-points): 12 s on 4 vCPUs (AMD EPYC).", "r²SCAN+rVV10 relaxation, 2 runs (20 atoms): 18 s (12 k-points, 6 steps) and 20 s (60 k-points, 2 steps) on 16 vCPUs (Intel Xeon).", "r²SCAN+rVV10 single point with band energies, 3 runs (20 atoms, 12 k-points): from 8 s (bands at 10 k-points) to 23 s (bands at 57 k-points) on 16 vCPUs (Intel Xeon), summing to 52 s.", "r²SCAN+rVV10+SOC single point with band energies, 2 runs (20 atoms, 8 k-points): 29 s (bands at 9 k-points) and 32 s (with a search for the band edges over many further k-points) on 16 vCPUs (Intel Xeon).", "Together these used 45 vCPU-minutes."]}}